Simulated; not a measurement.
{"formula": "Li3Ca2OsO6", "space_group": "C2/m", "property": "altermagnetism and spin splitting", "method": {"name": "r²SCAN", "program": "dft", "known_error": "Its classing of a given order agreed with a second analysis for all 137 antiferromagnets in our tests, so it is as sure as the calculated order and structure."}, "notes": ["These values belong to the calculated collinear order, which may well not be the real one, and another order would have others.", "In the calculated order, spins are opposed in all of the Os–Os pairs at 5.19 Å and in none at 5.49 Å. The real crystal's pattern can be another.", "The values leave out spin–orbit coupling.", "The remaining notes are on the crystal's structure and ground state.", "With spin–orbit coupling a gap in r²SCAN is usually too narrow, so it needn't be nearer the real one than the gap without.", "The magnetic orders were compared without spin–orbit coupling, which is strong on Os, and can change which is lowest.", "r²SCAN can choose the wrong magnetic order, or give one to a crystal that really has none."], "caution": "The crystal's structure or ground state is in some doubt; see the notes after the results.", "values": {"is_altermagnet": false, "largest_spin_moment_within_a_sphere_μB": 1.42}, "structure": {"cell": {"a": 5.492, "b": 9.949, "c": 5.188, "beta": 108.16}, "sites": [["Li", "2a", 0, 0, 0], ["Li", "4g", 0, 0.3749, 0], ["Ca", "4h", 0, 0.1698, 0.5], ["Os", "2d", 0, 0.5, 0.5], ["O", "4i", 0.2711, 0, 0.7328], ["O", "8j", 0.212, 0.3587, 0.738]], "relaxed_in": "r²SCAN", "starting_structure": "a calculated one from the Alexandria database"}, "ground_state": {"method": "r²SCAN", "program": "dft", "energy_above_hull_meV_per_atom": 30, "magnetic_order": "antiferromagnetic"}, "notes_on_the_results": {"notes": ["It isn't an altermagnet, since a translation takes one spin's atoms to the other's, which makes the two spins' bands the same at every k-point. None of the orders that were searched is one.", "The remaining notes are on the crystal's structure and ground state.", "Without a U, the gap in r²SCAN of a compound with moments on an open d shell can be several times too narrow."]}}